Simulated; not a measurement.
{"formula": "Cs3NiF7", "space_group": "P4/mbm", "property": "surface energy and band edges", "of": {"face": "(2 1 0)", "terminations": ["Cs, with CsF (out of CsNiF) at 0.28 Å, F at 0.44 Å and 2 F at 1.73 Å beneath it as cut", "2 F, with Cs at 0.48 Å, F at 0.63 Å, Cs at 0.92 Å, Ni (out of CsNiF) at 1.19 Å, F at 1.36 Å and F at 1.75 Å beneath it as cut"]}, "method": {"name": "r²SCAN+U (U = 2.4 eV on Ni) on a slab, with HSE06 for the band edges that are marked so", "program": "dft", "known_error": "In our tests on ten faces, ionisation energies were on average 0.4 eV off in HSE06 and 0.8 in r²SCAN, and up to 1.1 and 1.7 too low (MgO), and seven faces' affinities 0.3 and 0.4 eV off on average, and up to 0.9 and 1.2; the surface energy is untested. No slab in those tests had a U."}, "notes": ["The band edges are the crystal's own, and leave out the face's states in the gap, which either side may hold.", "The cut isn't flat, but goes round some atoms.", "The cut breaks 27.9 Cs–F (2.99 to 3.60 Å) bonds per nm², for the two new faces together.", "The slab's two sides differ, so its energy and stress are their means, and any pair of numbers is in the order of the terminations.", "With a U, the d or f electrons at a face may have several states, and no other was sought.", "The slab is bare and stoichiometric. A learned potential (PET-OMat) chose its cut and starting positions, from which r²SCAN+U relaxed it, with its middle held. A reconstruction may have been missed.", "The remaining notes are on the crystal's structure and ground state.", "In a compound of low-spin Fe, Co or Ni without moments, the gap in r²SCAN+U can be too wide as well as too narrow."], "caution": "Some of these results are doubtful; see the notes after them.", "values": {"mean_surface_energy_J_per_m2": 0.24, "ionisation_energy_eV": [5.91, 6.07], "electron_affinity_eV": [4.62, 4.78], "ionisation_energy_hse06_eV": [6.92, 7.08], "electron_affinity_hse06_eV": [4.15, 4.31], "filled_surface_states_above_valence_top_eV": 0.36, "empty_surface_states_below_conduction_bottom_eV": 0.27, "mean_tensile_surface_stress_averaged_over_directions_N_per_m": 0.2, "outer_atoms_move_out_from_slab_middle_A": [{"Cs": 0.0}, {"F": -0.04}]}, "structure": {"cell": {"a": 8.281, "c": 6.197}, "sites": [["Cs", "2a", 0, 0, 0], ["Cs", "4h", 0.1915, 0.6915, 0.5], ["Ni", "2d", 0, 0.5, 0], ["F", "2b", 0, 0, 0.5], ["F", "4g", 0.1519, 0.6519, 0], ["F", "8k", 0.3927, 0.8927, 0.2039]], "relaxed_in": "r²SCAN+U (U = 2.4 eV on Ni)", "starting_structure": "a measured one from the Crystallography Open Database", "slab": {"atoms": 110, "thickness_A": 18.5, "surface_cell": {"a": 6.2, "b": 18.52, "gamma": 90.0}}}, "ground_state": {"method": "r²SCAN+U", "program": "dft", "energy_above_hull_meV_per_atom": 0, "magnetic_order": "none"}, "notes_on_the_results": {"notes": ["The band edges in HSE06 rest on its gap for the crystal, of 2.77 eV. If this gap lies between the filled and the empty d levels of Ni, HSE06 may overstate it, since in pyrite it sets such levels over 1 eV farther apart than GW does (Zhang and Jiang, 2021, Front. Chem. 9, 747972)."]}, "run_times": {"this_property": ["The learned potential PET-OMat, first guess at the structure, which DFT may not use (22 atoms): 11 s on 4 vCPUs (AMD EPYC).", "The learned potential PET-OMat, screening and relaxations of candidate slabs, 3 runs (at most 128 atoms): from 2.0 min (1 face) to 9.3 min (13 faces) on 16 vCPUs (AMD EPYC), summing to 14 min.", "r²SCAN+U relaxation in a fixed cell, 6 runs (cell with vacuum): from 35 s (44 atoms, 6 k-points, 7 steps) to 6.9 min (110 atoms, 8 k-points, 5 steps) on 16 vCPUs (Intel Xeon), summing to 12 min.", "r²SCAN+U single point, 11 runs: from 23 s (44 atoms, 12 k-points, cell with vacuum) to 7.0 min (110 atoms, 27 k-points, cell with vacuum) on 16 vCPUs (Intel Xeon), summing to 26 min.", "r²SCAN+U single point, 6 runs: from 19 s (22 atoms, 36 k-points) to 70 s (44 atoms, 4 k-points, cell with vacuum) on 4 vCPUs (Intel Xeon), summing to 3.9 min.", "r²SCAN+U single point with band energies, 3 runs (cell with vacuum): from 1.9 min (66 atoms, 8 k-points, bands at 14 k-points) to 5.4 min (110 atoms, 10 k-points, bands at 10 k-points) on 16 vCPUs (Intel Xeon), summing to 9.9 min.", "r²SCAN+U single point with band energies, 2 runs (22 atoms, bands at 1 k-point): 15 s (16 k-points) and 22 s (54 k-points) on 4 vCPUs (Intel Xeon).", "HSE06 single point with band energies (22 atoms, 54 k-points, bands at 1 k-point): 52 s on 16 vCPUs (Intel Xeon).", "HSE06 single point, 3 runs (cell with vacuum): from 55 s (44 atoms, 4 k-points) to 4.7 min (66 atoms, 3 k-points) on 16 vCPUs (Intel Xeon), summing to 7.7 min.", "Together these used 19 vCPU-hours.", "These runs were for 4 cuts of its faces together."]}}